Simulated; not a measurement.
{"formula": "MgCdO2", "space_group": "Cm", "property": "point defect", "of": {"defect": "F on O's site", "site": ["O", "2a", 0.3088, 0, 0.4593]}, "method": {"name": "HSE06 supercell at one k-point, with the atoms held where r²SCAN left them after a search in PBEsol, and corrected for its size", "program": "VASP 6.6.1, with our DFT code for the band gap and the permittivities, and pydefect 0.10.1 for the correction"}, "notes": ["Only the nearest neighbours are listed, so longer bonds may be left out.", "The remaining notes are on the crystal's structure and ground state.", "The gap of an oxide of Zn, Cd, In or tetravalent Sn in r²SCAN is often half the real one."], "caution": "Some of these results are doubtful; see the notes after them.", "values": {"host_band_gap_eV": 2.42, "stable_charges": [1, 0], "transition_levels": [{"charges": "+1/0", "above_valence_band_eV": 2.36, "below_conduction_band_eV": 0.06, "kind": "shallow donor"}]}, "structure": {"cell": {"a": 11.229, "b": 3.363, "c": 5.952, "beta": 99.67}, "sites": [["Mg", "2a", 0, 0, 0], ["Mg", "2a", 0.2581, 0, 0.7583], ["Cd", "2a", 0.5074, 0, 0.5137], ["Cd", "2a", 0.7488, 0, 0.2342], ["O", "2a", 0.0811, 0, 0.7308], ["O", "2a", 0.3088, 0, 0.4593], ["O", "2a", 0.549, 0, 0.1668], ["O", "2a", 0.8222, 0, 0.9148]], "relaxed_in": "r²SCAN", "starting_structure": "a calculated one from the Alexandria database"}, "ground_state": {"method": "r²SCAN", "program": "our DFT code", "energy_above_hull_meV_per_atom": 121, "magnetic_order": "none"}, "notes_on_the_results": {"notes": ["Charges from +1 to −1 were calculated, in a supercell of 72 atoms whose images lie 10.1 Å apart. There, at one mean-value k-point, away from Γ, VASP relaxed eleven defect structures with PBEsol, and then, with r²SCAN, the best at each charge that the defect held. A relaxation stops, often at its first step in the second functional, once it is predicted to gain under 4 meV more in the first or 8 meV in the second, and that gain is counted. One that runs out of steps may have up to 50 meV left. The size correction (after Kumagai and Oba) uses a static permittivity of 7.3 to 8.1 by axis. Of three sites it is on the one that is lowest at a charge of +1, by 0.03 and 0.18 eV in PBEsol. Its other charges were started only there, and on another site its levels may differ. Of the four sites that O has, only three were calculated.", "VASP then ran HSE06 on two of the defect's structures and on the perfect cell, with the atoms held. Those are the states that were stable in r²SCAN or might become so, and the hybrid hasn't tested any other charge. The valence-band top is the perfect cell's highest level, moved by r²SCAN's step from its k-point to the true top, and the gap of 2.4 eV is HSE06's by our DFT code.", "As the Fermi level rises through the gap, the defect's charge goes from +1 to 0. (+1/0) is shallow: no deeper state of its electron was found, and a hydrogen-like model with a calculated band mass of 0.27 free-electron masses binds it by roughly 0.062 eV. No negative state was found to be stable in the gap.", "Counting from the valence-band top, the study from r²SCAN's energies, in the same gap, has (+1/0) shallow, about 0.062 eV from the conduction-band bottom by a hydrogen-like model.", "At a charge of +1, it has 1 Mg at 1.98 Å and 3 Cd at 2.39 to 2.43 Å, where O had 1 Mg at 1.96 Å and 3 Cd at 2.19 Å.", "In HSE06 some of the charge is in a band at a charge of 0, so that state is left out.", "At a charge of −1 the extra electrons spread widely from each of the search's usual starting structures that settled in PBEsol, whose conduction band lies too low. So three distorted starting structures were relaxed again at a k-point where that band lies 0.63 eV higher. The lowest structure that kept those electrons localised was relaxed in r²SCAN at the usual k-point, and kept them there too.", "These further numbers aren't settled. A state at a charge of 0 isn't counted, since some of the charge is in a band. If it is counted, then by HSE06's own states, at +1 and 0, (+1/0) lies 0.55 eV inside the conduction band. The energy of so spread an electron depends on the cell. At its one k-point, the perfect crystal's lowest empty level lies 0.98 eV above the conduction-band bottom, and the electron gains up to 0.13 eV by exchange with itself.", "A shallow level's depth isn't the hybrid's own, since the model takes its mass and permittivity from the study in r²SCAN. HSE06 often makes so wide a gap too narrow, by a few tenths of an eV or, in the widest, by over 2 eV, so levels may lie further from one edge or both than is given, and one just inside the true gap may be missed.", "The remaining notes are on the crystal's structure and ground state.", "Another structure of this formula, one from OQMD in space group R-3m, lies 62 meV per atom below the crystal."], "on_the_method": {"known_error": "Twenty donors' levels were 0.13 eV from measured ones on average, but the eight deeper than 0.1 eV were 0.3 off and the worst 1.2."}}, "run_times": {"this_property": ["Our DFT code, r²SCAN single point (8 atoms, 80 k-points): 5 s on 4 vCPUs (AMD EPYC).", "Our DFT code, HSE06 single point (8 atoms, 128 k-points): 41 s on 16 vCPUs (AMD EPYC).", "Our DFT code, r²SCAN single point with band energies (8 atoms, 225 k-points, bands at 4 k-points): 7 s on 4 vCPUs (AMD EPYC).", "Our DFT code, r²SCAN DFPT Γ-point phonons, permittivity and Born charges with their ground state (8 atoms, 216 k-points, further k-points of its own for the field's response): 83 s on 16 vCPUs (AMD EPYC).", "pydefect, finite-size charge corrections, 12 runs: 2 to 3 s each on 4 vCPUs, summing to 30 s.", "Its runs, timed or not, include those on the perfect crystal, and the semilocal search for the defect's structures."]}}